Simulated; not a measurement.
{"fragment": "Al(CH3)2Cl", "formula": "AlC2H6Cl", "covered_by": "Cl*, 8 in the cell, or 7.8 a nm²", "face": "IrAl(110)", "about": "Part of a network of reactions for the thermal atomic layer deposition of IrAl on itself. The slab was cut from the crystal at rev-vdW-DF2's lattice (a = 3.006 Å), and is 6.5 Å thick, with its lowest 50% of atoms held and Al and Ir outermost. In rev-vdW-DF2 it had the lowest surface energy, by only 1 to 3%, of 8 endings of 5 low-index faces that aren't polar, each in its smallest cell, at chemical potentials midway between those of the film's equilibria with its two neighbouring solids. In rev-vdW-DF2's tests of this slab with Cl, CO and an adatom, a finer k-mesh than the energies' moved an energy of adsorption by up to 0.04 eV (2.2%), a wider cell (where the site was the same) by 0.02 eV (1.0%), and more held layers by 0.08 eV (4.1%), where the percentages are of those energies' mean size.", "method": "Plane-wave PAW DFT in our DFT code. rev-vdW-DF2 made the structures and vibrations, from starts that learned potentials proposed, and r²SCAN+rVV10, optB88-vdW and RPBE are single points on those structures. optB88-vdW is close kin to rev-vdW-DF2, so their agreement shows little. RPBE has no dispersion, so it binds large fragments too weakly, to the slab and to each other. A star marks what is adsorbed. Energies are electronic, with no zero-point energy unless they say so. PET-MAD ran with D3 dispersion. The slab is Al32Ir32, with its lowest 32 atoms held, in a cell of 1.02 nm² by 27.5 Å, with a dipole correction. Its k-mesh is 2×2 shifted for structures and 3×3 for energies, which are extrapolated from a Gaussian smearing of 0.2 eV. Each energy had a search for lower electronic states. rev-vdW-DF2's also tested for a magnet, and the other methods have spin only where it found one. In a bond or a structure the slab's atoms are marked (s) and the layer's (l), and z is from the slab's highest atom under the layer alone. Atoms count as bonded within 1.22 times the sum of their covalent radii plus 0.1 Å, and hollows of different stacking aren't told apart. Wavenumbers are with the slab held still, so by the reduced mass the stretch of a bond to one of its atoms is too low, by up to about half where that atom is much the lighter. The layer is held still too, so the stretch of a heavy atom's bond to one of its light atoms can be several times too low. The layer's copies are spectators, and whatever the equation names is added to them. Every structure has that same count, which stay whole on the slab but are arranged anew, and its energy is taken against the layer alone, as its own search arranged it, which needn't be the lowest way. What is added can squeeze the spectators into the rest of a small cell, which can cost more than on a wide face at this coverage. Only a metal atom that is added, bare or in a complex, may bond to spectators, and not if one of its ligands is their like. Any other bond to one counts as another species, and so as another step. Whether such a layer would form, or last at a process's temperature, isn't tested here.", "the_layer_alone_in_rev-vdW-DF2": {"copies_by_their_bonds": {"Cl to 2 Al and 1 Ir": 8}}, "known_errors": ["Against 9 binding energies of H, O and small molecules on Ru, Rh and Ir, derived from measurements, the mean absolute error was 0.33 eV (29% of the mean size) in rev-vdW-DF2, 0.49 (43%) in r²SCAN+rVV10, 0.33 (29%) in optB88-vdW and 0.29 (25%) in RPBE. In rev-vdW-DF2, all of them were too strong. RPBE's error is mostly that of NH₃ and two alkanes, which it binds too weakly or not at all. In rev-vdW-DF2, 7 differences between them of over 0.2 eV (0.61 on average) were 25% off, and 100% had the right sign. So rev-vdW-DF2 missed our pass mark (0.2 eV and 25%, with differences under 50% off and 85% right in sign). Trends between faces are barely tested. No measured case had a halogen, a precursor or a large ligand, or was on Mo or a compound.", "In all 26 whole reactions that were checked against tabulated enthalpies (of metal halides, carbonyls and RuO₄), all four methods put the way from the gaseous precursor to the film too far uphill, by a mean 1.6 to 1.9 eV a molecule (47% to 57% of the mean size). Their spread doesn't show this error, and how it's shared among the steps is unknown.", "That check is of clean faces. Among spectators only two values were checked, water's binding among O on Ru and CO's barrier to burning among O on Rh (with 0.44 of a layer, against the measured 0.5), and the mean absolute error was 0.18 eV (20% of the mean size) in rev-vdW-DF2, 0.33 (37%) in r²SCAN+rVV10, 0.18 (21%) in optB88-vdW and 0.27 (30%) in RPBE. These are too few for a pass.", "A lower arrangement may exist. A fragment that is no step's reactant has seldom had such a start.", "Of 161 random states and tops on covered faces, a search twice as long from another seed found one lower by over 0.1 eV for 29 (18%), by 1.12 eV at most, and only a higher one for 25. It found one for 1 of the 2 that had none.", "In 14 random cases with no spin in the narrower cells, VASP's r²SCAN+rVV10 gave the saddles' heights over their two ends within 0.008 eV of this program's on average (1.0% of their mean size), and 0.04 eV at worst."], "search": "The learned potential PET-MAD relaxed 56 starts, and then 32 changes to the lowest. The starts brought the free molecule down onto the layer or into a hole in it, or took its poses from the clean face, so a lower form may lie behind a barrier. Some were set aside, as it bonded to a spectator (41 starts); a spectator rose out of contact with the slab (1 start). Another learned potential relaxed the lowest again. DFT relaxed 5 of the proposed structures.", "reaction": "Al(CH3)2Cl(g) → Al(CH3)2Cl*", "its_energy_eV": {"clean": {"rev-vdW-DF2": -1.93, "r²SCAN+rVV10": -2.2, "optB88-vdW": -1.87, "RPBE": -0.87}}, "in_rev-vdW-DF2": {"bonded": "Al to 1 Al and 1 Ir; Cl to 1 Al", "bonded_on_the_clean_face": "Al to 2 Al and 2 Ir; C to 1 Ir; Cl to 1 Al", "bonds_to_the_slab_Å": {"Al1–Ir(s)": [2.76], "Al1–Al(s)": [3.16], "Cl10–Al(s)": [2.31]}, "own_bonds_Å": {"Al1–C2": 1.99, "Al1–C6": 1.99, "Al1–Cl10": 2.37}, "bader_charge_e": -0.09, "bader_charges_e": {"Al1": 2.13, "C2": -0.67, "C6": -0.67, "Cl10": -0.83}, "work_function_eV": {"the_layer_alone": 5.58, "with_it": 5.74}, "to_the_nearest_spectators_Å": ["C6–Cl(l) 3.14", "Cl10–Cl(l) 3.19", "Cl10–Cl(l) 3.24"], "structure_Å": "Al1 0.00 0.00 2.50; C2 -0.95 -1.28 3.68; H3 -0.31 -2.11 4.02; H4 -1.14 -0.64 4.57; H5 -1.92 -1.69 3.37; C6 1.47 0.69 3.64; H7 2.03 1.59 3.37; H8 0.94 0.92 4.58; H9 2.20 -0.11 3.88; Cl10 -1.57 1.75 2.76; Al(s) -0.96 2.33 0.60; Ir(s) 0.02 0.04 -0.26; Cl(l) 3.82 0.94 1.57; Cl(l) -1.67 4.85 2.00; Cl(l) 1.03 3.36 1.70"}, "doubts": ["Some of these results are doubtful; see the notes after them."], "notes_on_the_results": {"doubts": ["Al(CH3)2Cl*, with the layer, moves an atom of the slab by about 0.85 Å, so it doesn't simply lie on the face as that was cut.", "In rev-vdW-DF2 3 of 5 starts of Al(CH3)2Cl* didn't stay as they were. The lowest of those bonded to a spectator, or changed or pushed off one, 1.59 eV below the given state, which may be short-lived.", "On PET-MAD 11 of 56 starts of Al(CH3)2Cl* broke up, so it may split where it reaches the slab, as most of those starts put it in a ready hole in the layer. Its state is only the lowest that stayed whole."]}, "run_times": ["a search for a fragment's layers with the learned potential PET-MAD (80 atoms): 2,032 s on 16 vCPUs (AMD EPYC).", "anneals by molecular dynamics, and relaxations with a learned potential, and not DFT (72 atoms): 93 s on one shared H100.", "relaxations with a learned potential, and not DFT, 2 runs (72 to 82 atoms): 1 to 2 s each on one shared H100.", "rev-vdW-DF2 relaxation of a slab in our DFT code, 9 runs (72 to 82 atoms): 51 to 422 s each on 16 vCPUs (AMD EPYC, Intel Xeon).", "rev-vdW-DF2 single point on a slab in our DFT code, with a search for lower electronic states, 4 runs (72 to 82 atoms): 30 to 334 s each on 16 vCPUs (AMD EPYC, Intel Xeon).", "a search for a fragment's poses with the learned potential PET-MAD (74 atoms): 494 s on 16 vCPUs (AMD EPYC).", "a search for a fragment's poses among spectators with the learned potential PET-MAD (82 atoms): 553 s on 16 vCPUs (Intel Xeon).", "r²SCAN+rVV10 single point on a slab in our DFT code, with a search for lower electronic states, 2 runs (72 to 82 atoms): 176 to 179 s each on 16 vCPUs (Intel Xeon).", "optB88-vdW single point on a slab in our DFT code, with a search for lower electronic states, 2 runs (72 to 82 atoms): 34 to 39 s each on 16 vCPUs (AMD EPYC).", "RPBE single point on a slab in our DFT code, with a search for lower electronic states, 2 runs (72 to 82 atoms): 25 to 55 s each on 16 vCPUs (AMD EPYC, Intel Xeon).", "rev-vdW-DF2 force constants of an adsorbate by finite differences in our DFT code, 2 runs (82 atoms): 423 to 968 s each on 16 vCPUs (AMD EPYC, Intel Xeon)."]}